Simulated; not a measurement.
{"formula": "Na2NiV2O4F6·2H2O", "space_group": "P2_1/c", "property": "lattice thermal conductivity", "of": {"temperature_K": 300}, "method": {"name": "the phonons' Boltzmann equation with three-phonon, four-phonon and isotope scattering but none by spins, and wave-like tunnelling between branches, on forces from r²SCAN+U", "program": "The DFT code, phono3py 4.13 and FourPhonon 1.3, with our own scripts for the force constants", "known_error": "In our tests near 300 K, some in PBEsol, crystals that were too anharmonic for this method or had imaginary modes came out at 0.3 to 4 times the measured value."}, "notes": ["The crystal is taken as perfectly ordered, and any mixing of its elements on one kind of site, as in a solid solution, would usually lower the conductivity, and greatly if their masses differ widely.", "The forces are those of the ferromagnetic state that was calculated, at 0 K. Heat that the spins carry is left out, and so is their scattering of phonons. That scattering would lower the lattice's part, above all where the spins are disordered. In our test at 300 K, MnF₂, MnO and MnTe, and NiO and Fe₂O₃ with a U, came out at 0.7 to 1.4 times their measured conductivities, but Cr₂O₃ at 3.4 times.", "An element's sites are numbered in the order in which the structure lists them.", "Wavevectors q are in the reciprocal axes of the conventional cell.", "The remaining notes are on the crystal's structure and ground state.", "In our tests on oxides of divalent Mn or Ni, the gap in r²SCAN with a U was mostly too narrow, by up to 1.8 eV.", "r²SCAN+U can choose the wrong magnetic order, or give one to a crystal that really has none."], "caution": "Some of these results are doubtful; see the notes after them.", "structure": {"cell": {"a": 8.148, "b": 5.217, "c": 10.263, "beta": 89.33}, "sites": [["Na", "4e", 0.4525, 0.0414, 0.8366], ["Ni", "2a", 0, 0, 0], ["V", "4e", 0.2875, 0.5314, 0.9905], ["O", "4e", 0.0447, 0.56, 0.6968], ["O", "4e", 0.1384, 0.1718, 0.5098], ["O", "4e", 0.2035, 0.6917, 0.449], ["H", "4e", -0.0072, 0.5944, 0.2579], ["H", "4e", 0.1616, 0.5687, 0.7153], ["F", "4e", 0.3216, 0.6238, 0.163], ["F", "4e", 0.3423, 0.0652, 0.3172], ["F", "4e", 0.4722, 0.2242, 0.5297]], "relaxed_in": "r²SCAN+U (U = 2.4 eV on Ni and 1 eV on V)", "starting_structure": "a calculated one from the Materials Project"}, "values": {"conductivity_W_per_m_K": null}, "ground_state": {"method": "r²SCAN+U", "program": "dft", "energy_above_hull_meV_per_atom": 0, "magnetic_order": "ferromagnetic", "kind_of_order_is_decided_in_this_method": false}, "notes_on_the_results": {"notes": ["The conductivity isn't settled, since the calculation gives its phonons a mean width of 60.6% of their frequencies, counting none as over 100%, which is too wide for the method, whose limit is 8%. That width may be the method's error, since the crystal has stiff bonds, with phonons up to 3628 cm⁻¹, and where such bonds swing, as in a molecular ion, this method can overstate four-phonon scattering. Without four-phonon scattering, whose calculated rates are unsure once they are so high, the mean width would be 5.7%. The fitted force constants give no imaginary phonon.", "The solution itself came to 1.10 W/(m K), as a mean over directions. That and the figures below may be far off, and count as no values. In our tests, crystals that were too anharmonic mostly came out at 0.4 to 0.9 times their measured conductivities, but CuI at 4 times. The force constants were fitted to the forces in 70 randomly displaced supercells, with Born charges found by perturbation theory with PBEsol+U, on the crystal as relaxed in that, with a U of 6.2 eV on Ni and 2.4 eV on V.", "By direction, the solution came to 1.30 W/(m K) along a, 1.16 along b and 0.84 along c.", "The heat capacity is 2.79 MJ/(m³ K). In displacements as large as classical thermal motion's, the cubic forces are 18% of the harmonic ones. The strongest bonds set that figure, which says little of a loosely held atom. Over all the modes, most of which carry little heat, the phonons' widths are on average 60.6% of their frequencies, and would be 5.7% without four-phonon scattering. Four-phonon collisions make 77% of the scattering of those that carry the heat.", "Half of the heat is carried by phonons below 51 cm⁻¹, and nine tenths below 351, in a spectrum that reaches 3628 and whose widest gap runs from 1640 to 3479. Half is carried by free paths of over 0.61 nm, in modes that hold 0.64% of the heat capacity. Half is carried by phonons that are faster than 2.5 km/s, and half by those that live longer than 0.33 ps. These medians follow whichever modes still carry the heat, so more scattering can raise them.", "By frequency, in steps of 100 cm⁻¹ from zero, the shares of the heat are 69, 13, 7, 2, 2, 1, 0, 0, 1 and 5%. By branch, counted from the lowest at each wavevector, the first 6 carry 22, 32, 4, 3, 3 and 2%, and the other 120 together 35%.", "These are the 8 modes with the largest shares of the heat on this mesh of 105 wavevectors, each with its number of equivalent wavevectors, its frequency, speed and lifetime, and their joint share: branch 2 at q = (0, 0, 1/3), ×2, 34 cm⁻¹, 3.0 km/s, 2.9 ps, 12.1%; branch 1 at q = (1/5, 1/7, 0), ×4, 35 cm⁻¹, 3.0 km/s, 1.2 ps, 6.2%; branch 1 at q = (0, 1/7, 0), ×2, 28 cm⁻¹, 3.0 km/s, 2.0 ps, 6.0%; branch 2 at q = (0, 1/7, 0), ×2, 30 cm⁻¹, 3.2 km/s, 1.4 ps, 5.2%; branch 2 at q = (1/5, 0, 0), ×2, 24 cm⁻¹, 2.8 km/s, 1.5 ps, 3.6%; branch 2 at q = (1/5, 0, 1/3), ×2, 41 cm⁻¹, 2.7 km/s, 1.0 ps, 2.6%; branch 1 at q = (1/5, 1/7, −1/3), ×4, 41 cm⁻¹, 2.5 km/s, 0.58 ps, 2.1%; branch 2 at q = (1/5, 0, −1/3), ×2, 43 cm⁻¹, 3.0 km/s, 0.67 ps, 2.0%. The modes nearest Γ also stand for the longer waves that the mesh misses, so their shares, and those of the lowest frequencies, depend on the mesh. The four-phonon rates are sampled at random, so the lifetime and share of a mode that is scattered mostly that way can be far off.", "It would be 50% higher without four-phonon scattering, the same with one isotope of each element, and the same by relaxation times, which treat every collision as resisting the flow. Tunnelling between modes gives 92% of it, or 1.0 W/(m K), which is left out of the shares of the heat above. In grains of 100 nm, whose walls scatter every phonon, it is 1.10 W/(m K), or 100% as much. That includes 1.0 W/(m K) of tunnelling, which was calculated again with the walls' scattering added to the modes' widths. Of the heat in those grains, tunnelling aside, half is carried below 53 cm⁻¹ and nine tenths below 377, and the lowest three branches carry 56%. With tunnelling, the conductivity within such a grain is 1.30 W/(m K) along a, 1.15 along b and 0.83 along c. Tunnelling isn't calculated again for the mean values without four-phonon scattering and with one isotope of each element, but is held at 1.0 W/(m K).", "By the fitted force constants, the lowest optical mode at Γ is 55 cm⁻¹, moving the atoms mostly along a, with 32% of its kinetic energy on F (13% on F1 and 10% on F3), 28% on V, 20% on O and 17% on Ni; and the lowest mode of the waves that double the cell, at q = (0, 0, 1/2), is 36 cm⁻¹, moving the atoms mostly along a, with 28% of its kinetic energy on F (10% on F1), 25% on V, 21% on O and 15% on Ni. Under 40 cm⁻¹ the fit can be off by tens of cm⁻¹, and can hide a weak instability. A mode can be low because its atoms are heavy, so these shares needn't show which atom is held most loosely.", "At 300 K its phonons are strongly damped. Heat then also shifts their frequencies, which is left out, and can change the value by a third or more. The widths and the four-phonon share may be too high, and the conductivity too low, since the crystal has stiff bonds, with phonons up to 3628 cm⁻¹, and where such bonds swing, as in a molecular ion, this method can overstate four-phonon scattering. Hydrogen's zero-point motion is large, and its effect on the force constants is left out. In our test, r²SCAN gave LiH 1.5 times its measured conductivity, and NaH 3 times a pressed pellet's.", "A separate calculation of its harmonic spectrum, by frozen waves, found no imaginary mode at its own wavevectors.", "The remaining notes are on the crystal's structure and ground state.", "The magnetic order is undecided, since the lowest states are too close to rank with confidence."]}, "run_times": {"this_property": ["Drawing of randomly displaced supercells: 6 s on 4 vCPUs (Intel Xeon).", "r²SCAN+U single point, 74 runs (spin-polarised): from 18 s (210 atoms, 1 k-point) to 3.8 min (210 atoms, 6 k-points) on 16 vCPUs, summing to 1.8 h.", "PBEsol+U single point, 2 runs (42 atoms, spin-polarised): 16 s (24 k-points) and 35 s (96 k-points) on 16 vCPUs (Intel Xeon).", "PBEsol+U relaxation (42 atoms, 24 k-points, spin-polarised, 8 steps): 44 s on 16 vCPUs (Intel Xeon).", "PBEsol+U single point with band energies, 3 runs (42 atoms, 96 k-points, spin-polarised): from 42 s (bands at 10 k-points) to 79 s (bands at 73 k-points) on 16 vCPUs (Intel Xeon), summing to 2.8 min.", "PBEsol+U DFPT permittivity and Born charges with their ground state (42 atoms, 40 k-points, further k-points of its own for the field's response, spin-polarised): 2.6 min on 16 vCPUs (Intel Xeon).", "phono3py and FourPhonon, phonon Boltzmann transport with three-phonon scattering and randomly sampled four-phonon processes, after a fit of force constants to given forces (42 atoms, 105 three-phonon q-points): 16 min on 16 vCPUs (AMD EPYC).", "Together these used 35 vCPU-hours."]}}